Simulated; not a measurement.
{"formula": "Hf2Zn3Al", "space_group": "P6_3/mmc", "property": "Bader charges", "method": {"name": "r²SCAN, with Bader's analysis of the density", "program": "our DFT code", "known_error": "In our tests on over 100 crystals, our DFT code's and VASP's mean charges of an element differed by 0.01 e in the median, and by about 0.3 e at most, in perchlorates, where our DFT code's match a calculation with all the electrons."}, "notes": ["A Bader charge is not an oxidation state: in a salt it's usually smaller, and in an alloy it also counts how the atoms share the space.", "Our own script averages the atoms' charges, and gives any maximum of the density on a bond between two like atoms of a non-metal or metalloid to those atoms.", "Electrons between the atoms, as in an electride, count as an atom's unless the density has a maximum there.", "The values leave out spin–orbit coupling.", "The remaining notes are on the crystal's structure and ground state.", "r²SCAN can give a metal moments that are too large, or that the real one lacks, and can choose the wrong order."], "caution": "The crystal's structure or ground state is in some doubt; see the notes after the results.", "values": {"mean_charges_e": {"Hf": 1.05, "Zn": -0.86, "Al": 0.47}, "mean_basin_volumes_Å3": {"Hf": 16.9, "Zn": 17.0, "Al": 13.0}}, "structure": {"cell": {"a": 5.202, "c": 8.351}, "sites": [["Hf", "4f", "1/3", "2/3", 0.0654], ["Zn", "6h", 0.8267, 0.6534, 0.25], ["Al", "2a", 0, 0, 0]], "relaxed_in": "r²SCAN", "starting_structure": "a calculated one from the Open Quantum Materials Database"}, "ground_state": {"method": "r²SCAN", "program": "our DFT code", "energy_above_hull_meV_per_atom": 1, "magnetic_order": "ferromagnetic", "kind_of_order_is_decided_in_this_method": false}, "notes_on_the_results": {"notes": ["The remaining notes are on the crystal's structure and ground state.", "The magnetic order is undecided, since the lowest states are too close to rank with confidence."]}, "run_times": {"this_property": ["Our DFT code, r²SCAN single point with Bader charges (12 atoms, 864 k-points, spin-polarised): 37 s on 16 vCPUs (AMD EPYC)."]}}